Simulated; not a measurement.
{"formula": "Ca3Cr2Si3O12", "space_group": "Ia-3d", "property": "relaxed structure and ground state", "method": {"name": "revPBE", "program": "dft", "in_general": "The crystal is relaxed with density functional theory in a plane-wave PAW code, using revPBE, a GGA functional, with spin. DFT starts from a learned potential's guess (PET-MAD or PET-OMat) where that lies near the starting structure, and from the starting structure too where the guess goes far. A few collinear magnetic orders are tried wherever a moment survives, and the relaxation keeps the starting symmetry unless such an order lowers it. All this is at 0 K, for perfectly ordered crystals, without zero-point energy, spin–orbit coupling, a Hubbard U or long-range dispersion forces."}, "values": {"volume_Å3_per_atom": 11.37, "density_g_per_cm3": 3.66, "formation_energy_eV_per_atom": -2.591, "band_gap_eV": 2.25, "least_direct_gap_eV": 2.25, "magnetic_order": "antiferromagnetic", "net_spin_moment_μB_per_formula_unit": 0.0, "largest_atomic_spin_moment_μB": 2.43}, "structure": {"cell": {"a": 12.206}, "sites": [["Ca", "24c", 0.125, 0, 0.25], ["Cr", "16a", 0, 0, 0], ["Si", "24d", 0.375, 0, 0.25], ["O", "96h", 0.0389, 0.0465, 0.6546]], "relaxed_in": "revPBE", "starting_structure": "a measured one from the Crystallography Open Database", "before_relaxation": {"space_group": "Ia-3d", "cell": {"a": 11.997}, "sites": [["Ca", "24c", 0.125, 0, 0.25], ["Cr", "16a", 0, 0, 0], ["Si", "24d", 0.375, 0, 0.25], ["O", "96h", 0.0392, 0.0477, 0.6543]]}}, "measured": ["Measured at an unlisted temperature: a = 11.997 Å (Andrut and Wildner, Physics and Chemistry of Minerals, 2002; COD 9007149). The relaxed volume is 5.3% larger. In the measured cell, the relaxed fractional coordinates put every atom within 0.02 Å of its measured place."], "notes_on_the_results": {"notes": ["Relaxed Ca₃Cr₂Si₃O₁₂: space group Ia-3d, 80 atoms in the primitive cell, 11.37 Å³ per atom, 3.66 g/cm³", "Neighbours: Ca has 8 O (4 at 2.38 and 4 at 2.55 Å). Cr has 6 O at 2.03 Å [CrO₆ octahedron]. Si has 4 O at 1.67 Å [SiO₄ tetrahedron, angles 102 to 113°]. O has 1 Si at 1.67 Å, 1 Cr at 2.03 Å (Si–O–Cr 135°) and 2 Ca at 2.38 and 2.55 Å. The shortest Ca–Si distance is 3.05 Å, Ca–Cr 3.41 Å, Cr–Si 3.41 Å, Ca–Ca 3.74 Å and Si–Si 3.74 Å.", "Formation energy: −2.591 eV per atom, from fcc Ca (space group Fm-3m), antiferromagnetic bcc Cr (space group Im-3m), Si (space group Fd-3m) and O₂ molecules.", "Magnetism: antiferromagnetic, with no net moment. Spins are opposed in all of the Cr–Cr pairs at 5.29 Å and in none at 6.10 Å. The spins form alternating (100) layers, 3.1 Å apart. The moments within atomic spheres, whose radii are about 0.4 of each atom's shortest bond and so grow with it, are Cr ±2.43 μB.", "This is the lowest state found from 16 collinear starts. On the structure relaxed from parallel spins, rougher runs with fewer k-points give the states these energies in meV per Cr, by the share of Cr–Cr pairs that are opposed: this order (all at 5.29 Å), −2.3; 3/4 at 5.29 Å, −0.8; parallel, 0; half at 5.29 Å, 0.0. With the full k-points, and relaxed only where that promised a gain, this state lies 2.3 meV per Cr below parallel spins. Relaxing this order promised next to no gain, so its structure is the one to which the parallel start relaxed. The list leaves out further states, from +0.3 up.", "Band gap (revPBE): 2.25 eV, direct, at H. The conduction bands are as low at Γ, to within 0.01 eV."]}, "run_times": {"this_calculation": ["The learned potential PET-OMat, first guess at the structure, which DFT may not use (80 atoms): 15 s on 4 vCPUs (Intel Xeon).", "revPBE single point, 16 runs (spin-polarised): from 11 s (80 atoms, 2×2×2 k-mesh, light settings) to 40 s (80 atoms, 4×4×4 k-mesh) on 16 vCPUs (AMD EPYC), summing to 5.5 min.", "revPBE single point, 4 runs (80 atoms, 2×2×2 k-mesh, light settings): from 13 s to 28 s (spin-polarised) on 4 vCPUs (AMD EPYC), summing to 87 s.", "revPBE relaxation (80 atoms, 3×3×3 k-mesh, spin-polarised, 6 steps): 26 s on 16 vCPUs (AMD EPYC).", "revPBE single point with band energies, 2 runs (80 atoms, 4×4×4 k-mesh, spin-polarised): 29 s (bands at 4 k-points) and 34 s (bands at 8 k-points) on 16 vCPUs (AMD EPYC).", "Together these used 2.0 vCPU-hours."]}}